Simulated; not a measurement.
{"formula": "InBi3", "space_group": "C222", "property": "optical response and colour of a metal", "method": {"name": "r²SCAN+rVV10", "program": "dft", "known_error": "In our tests on 21 metals, its reflectance near 633 nm missed the measured one by 4 percentage points in the median, but by 19 to 28 in copper, TiN and AuAl₂, and in an earlier test by 38 in VN."}, "notes": ["The spectrum is that of independent particles, without local fields or spin–orbit coupling. The free electrons' damping isn't calculated, but taken as 0.1 eV. The transitions between bands are smeared by 0.1 eV, and their lifetimes, which would smooth peaks and dips, are left out.", "A reflectance is a flat surface's at normal incidence, and the colour is that of its mirror reflection in daylight. They and ε are means over polarisations. The film is free-standing and has that mean ε, and the sunlight is AM1.5G. The sphere is far smaller than the wavelength, and a value for a range is a mean over photon energy.", "The lowest plasmon is taken as the first energy at which ε₁ rises through zero with an ε₂ under 2, or under 5 if that zero is sharp. The strongest peak of energy loss can lie far higher. Over 8 eV ε₁ often grazes zero, so the plasmon can be many eV wide, and another zero could have counted. Its energy hasn't been tested against measurement."], "values": {"unscreened_plasma_energy_of_free_electrons_eV": 7.26, "least_unscreened_plasma_energy_over_polarisations_eV": 6.99, "polarisation_of_plasmon_and_onset": "none, as they are those of the mean ε", "lowest_plasmon_eV": 13.41, "interband_onset_eV": null, "reflectance_percent": {"450 nm": 80, "550 nm": 83, "633 nm": 85, "650 nm": 85}, "permittivity_at_633_nm": {"ε1": -28, "ε2": 16}, "interband_ε2": {"0.5 eV": 159, "0.75 eV": 102, "1 eV": 58, "1.25 eV": 35, "1.5 eV": 30, "2 eV": 15, "3 eV": 6.2, "5 eV": 4.3}, "plasmonic_quality_−ε1/ε2_at_633_nm": 1.8, "colour_CIELAB": {"L*": 93, "a*": 0, "b*": 2, "C*": 2}, "sunlight_absorbed_by_an_opaque_piece_percent": 16, "daylight_through_a_10_nm_film_percent": 20, "width_of_hyperbolic_range_eV": 0.0, "absorption_of_a_small_sphere_in_water_um2_per_um3": {"400 to 700 nm": 9.4, "700 to 1350 nm": 1.5}, "mean_interband_ε2_from_800_to_2500_nm": 68}, "structure": {"cell": {"a": 3.298, "b": 8.706, "c": 8.69}, "sites": [["In", "2a", 0, 0, 0], ["Bi", "2c", 0.5, 0, 0.5], ["Bi", "4k", 0.25, 0.25, 0.2387]], "relaxed_in": "r²SCAN+rVV10", "starting_structure": "a calculated one from the Alexandria database"}, "ground_state": {"method": "r²SCAN+rVV10", "program": "dft", "energy_above_hull_meV_per_atom": 68, "magnetic_order": "none"}, "notes_on_the_results": {"notes": ["The free electrons' plasma energy is 7.26 eV (7.3 along a, 7.0 along b and 7.5 along c). With the transitions between bands, the lowest plasmon lies at 13.41 eV, where the mean ε₁ rises through zero and ε₂, with the free electrons' part, is 0.56.", "The mean ε₂ of the transitions between bands is already over 1 at 0.3 eV, the lowest energy that is looked at, so no onset is given. A clear window, in which it stays under 1 just above the plasmon, is looked for only where the plasmon lies under 5 eV.", "At 633 nm, depending on the polarisation, it reflects 79% along a, 87% along b and 89% along c, a contrast of 9 points by the unrounded values.", "The absorption of a small sphere of it in water has no strong, clear peak between 0.5 and 5 eV, but rises to 110 μm² per μm³ by 5 eV. The sphere's plasmon needs ε₁ near −3.5 and a small ε₂."]}, "run_times": {"this_property": ["r²SCAN+rVV10 single point with independent-particle optics (4 atoms, 450 k-points, 225-point k-mesh for the optics, 66 bands, k·p interpolation between the k-points): 75 s on 4 vCPUs (AMD EPYC)."]}}